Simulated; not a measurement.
{"material": "amorphous SiO₂/largely crystalline HfO₂ with an oxide layer of 75% Sc and 25% Ti", "family": "dipole layers between amorphous silica and largely crystalline hafnia", "design": {"dopant": "Ti", "codopant": "Sc", "share": 75}, "added_cations_1e14_per_cm2": {"Sc": 5.44, "Ti": 1.81}, "method": "Learned potentials made this structure. NEP89 quenched the two films, and PET-MAD relaxed them, and then, with every mass set to 25 u, melted the middle of the stack at 5000 K, held it at 3200 K for 4.5 ps, cooled it to 1400 K in 9 ps and then to 100 K, and relaxed it. r²SCAN at 500 eV (PAW, Γ point, dipole correction) then relaxed it for up to 12 steps, towards 0.12 eV/Å. Atoms tagged 0 stayed where the potentials put them, and those tagged 2 moved as one body. The undoped stacks' and crystalline oxides' values were calculated beforehand in the DFT code, with the same PAW files. A threshold shift is the vacuum step of a blank, which is the same stack with a layer of HfO₂, less this stack's.", "check_against_measurements": "This method missed its check: for six elements, differences between mean shifts were 0.32 V off, where 0.25 was allowed and predicting no change gives 0.44. That supports a large change's direction, and not its size. The other quantities are unchecked. Measured with Sc alone, in other stacks: −0.05 V for a whole film of its oxide, with fixed charge taken out (Adachi et al., ECS Transactions 11(4), 157, 2007). Measured with Ti alone, in other stacks: about +0.25 V for 1 nm of its oxide (Maeng et al., Applied Physics Letters 96, 082905, 2010).", "limits": "There is no silicon channel, gate metal or fixed charge, and the layer was put at the interface by hand. The potentials have no explicit long-range electrostatics. PET-MAD's energies favour large dipoles more than r²SCAN's do, so it probably exaggerates differences between layers. The slab's free faces can set its gap. The melt's height is fixed by an assumed volume for each oxide, which the added thickness mostly repeats.", "note": "This is one small glass. Its step scatters from glass to glass by 0.6 to 1.2 V, depending on the layer, so only the mean of many is a prediction. A state's shares are as the DFT code divides it among the atoms, and another division would give other shares.", "zero_of_the_shifts": "The blank only adds HfO₂ to HfO₂, which should shift nothing, yet its vacuum step lies 0.26 ± 0.05 V from that of the stack with no layer, for an unknown cause. So the zero of these shifts is unsure by about that much, and those from the blank were mostly more negative than the measured ones. This layer's mean shift is negative from the blank and positive from the stack with no layer, so the calculation doesn't show which way it moves a threshold.", "threshold_shift_of_all_cells_V": {"mean": -0.134, "standard_error": 0.06, "cells": 128, "mean_from_the_stack_with_no_layer": 0.131}, "r2SCAN": {"vacuum_step_hafnia_less_silica_eV": -1.968, "slab_gap_eV": 3.886, "highest_filled_state_shares": {"O": 0.95, "Si": 0.01, "Hf": 0.01, "Sc": 0.02, "Ti": 0.01}, "lowest_empty_state_shares": {"O": 0.21, "Si": 0.01, "Hf": 0.01, "Sc": 0.05, "Ti": 0.72}, "threshold_shift_V": 0.914, "largest_force_left_eV_per_angstrom": 0.044, "dopants": {"Sc": {"effective_coordination_number": 4.57, "oxygen_bond_angstrom": 2.056, "share_of_its_oxygens_on_Si": 0.33, "share_of_its_oxygens_on_Hf": 0.52}, "Ti": {"effective_coordination_number": 4.12, "oxygen_bond_angstrom": 1.856, "share_of_its_oxygens_on_Si": 0.62, "share_of_its_oxygens_on_Hf": 0.12}}, "Si_O_Si_bridges": 42, "oxygens_on_one_Si": 12, "O_O_bonds": 0}, "structure_from_the_learned_potentials": {"cell_angstrom": [10.5, 10.5, 29.0], "elements": "O Si O O O Si Si Si Si O O Si O O Si O O Si O O O Si O O O O O Si Si Si O O O O O Si O Si O Si O O O Si Si O O O Si Si O O Si O Si O O O O O O Si O O Si O O O O O O Si Hf O O Hf O Hf O Hf O O Hf O Hf O O O O O Hf Hf Hf O O Hf O O O Hf O Hf O Hf O O O O Hf Hf Hf Hf O Hf O O O Hf O O O O O Hf O Hf O O O O Hf O O O O Hf O O O O O Hf O O Sc Sc Ti Sc O O O O O O O Sc O Ti O O Sc O Sc O O", "tags": "000101101000011110101101111000110100010111000001100111101000011001010111222211211122221111112221221122221111221112222112212122111112211121222211111111111111111111111", "positions_angstrom": [[9.705, 2.914, 5.499], [5.353, 4.503, 6.91], [2.316, 9.972, 6.023], [6.252, 3.21, 10.596], [0.91, 6.389, 7.839], [8.663, 5.94, 12.462], [6.223, 10.456, 11.66], [0.956, 6.766, 6.24], [2.606, 8.478, 10.812], [6.154, 0.969, 8.105], [7.594, 1.298, 5.937], [10.492, 2.656, 8.649], [0.578, 3.699, 7.554], [9.143, 8.824, 9.936], [4.884, 2.498, 11.114], [1.595, 7.427, 10.113], [2.269, 9.962, 10.298], [9.18, 1.547, 6.275], [5.518, 10.149, 10.23], [6.654, 5.392, 6.53], [1.115, 3.558, 11.823], [0.016, 1.943, 14.283], [1.204, 1.643, 9.027], [9.459, 1.415, 15.427], [4.469, 6.75, 13.185], [5.468, 1.36, 12.12], [9.723, 6.376, 13.635], [7.882, 5.614, 7.536], [3.874, 9.891, 6.56], [2.011, 6.292, 9.025], [2.308, 8.417, 12.441], [5.855, 5.704, 10.609], [5.508, 2.968, 6.392], [2.271, 5.656, 12.52], [10.183, 0.298, 5.926], [0.75, 9.684, 6.489], [4.953, 0.424, 5.857], [8.207, 7.533, 9.798], [9.308, 1.839, 7.874], [2.403, 4.415, 11.437], [10.338, 0.342, 10.532], [3.769, 3.551, 11.693], [0.666, 5.363, 5.417], [6.073, 1.426, 6.539], [3.725, 6.947, 6.722], [9.153, 5.271, 6.691], [5.13, 4.514, 8.531], [2.255, 4.937, 9.89], [10.021, 3.242, 11.684], [10.303, 4.247, 6.232], [4.221, 5.457, 6.265], [9.839, 3.142, 10.062], [1.021, 0.105, 9.457], [7.829, 0.137, 11.467], [6.302, 4.497, 9.645], [3.804, 10.355, 8.124], [8.974, 4.348, 12.231], [2.442, 7.147, 5.786], [4.506, 8.368, 6.485], [0.769, 9.697, 8.122], [0.193, 8.203, 6.023], [2.86, 7.032, 13.177], [8.116, 0.791, 18.484], [7.91, 7.113, 8.186], [4.909, 0.551, 9.074], [4.101, 7.896, 10.775], [7.689, 4.542, 8.757], [4.204, 1.818, 9.803], [3.37, 6.848, 8.319], [1.203, 0.766, 14.233], [8.817, 6.466, 10.885], [9.245, 9.871, 11.207], [0.809, 6.469, 23.145], [0.8, 2.467, 21.576], [0.808, 4.992, 21.761], [4.307, 1.215, 23.157], [0.802, 3.795, 17.992], [2.38, 10.097, 18.194], [2.558, 5.318, 23.577], [0.861, 2.305, 19.389], [0.504, 0.711, 18.054], [7.22, 7.828, 15.04], [6.056, 3.878, 22.051], [6.059, 0.066, 23.583], [0.805, 1.212, 23.156], [7.805, 10.245, 21.762], [4.27, 8.925, 18.005], [4.236, 6.304, 17.768], [5.869, 1.165, 19.561], [9.781, 6.2, 19.328], [6.012, 5.08, 17.951], [4.204, 2.307, 19.368], [7.807, 6.468, 23.147], [4.303, 7.716, 21.569], [0.807, 10.247, 21.755], [2.648, 4.906, 18.111], [2.555, 2.508, 23.531], [7.802, 2.468, 21.571], [2.53, 8.917, 19.955], [9.07, 0.062, 16.837], [6.059, 7.758, 23.524], [7.806, 1.216, 23.155], [4.308, 10.243, 21.768], [2.557, 3.876, 22.055], [9.495, 3.274, 19.806], [4.105, 0.93, 17.656], [2.53, 3.597, 19.88], [2.474, 9.759, 16.13], [6.056, 9.13, 22.052], [9.556, 9.132, 22.041], [5.911, 10.273, 18.11], [9.401, 4.754, 17.995], [8.327, 8.688, 17.701], [4.307, 6.463, 23.152], [2.55, 7.761, 23.522], [9.549, 2.512, 23.533], [7.802, 7.718, 21.562], [0.784, 7.577, 19.518], [2.47, 6.324, 19.558], [9.558, 5.323, 23.575], [4.306, 4.992, 21.762], [9.862, 5.657, 16.292], [9.557, 7.763, 23.512], [4.317, 7.508, 19.45], [4.303, 2.464, 21.572], [2.555, 9.129, 22.047], [0.676, 3.37, 14.702], [4.737, 7.946, 15.359], [2.521, 1.121, 19.623], [4.28, 3.71, 17.866], [7.916, 7.612, 19.35], [9.558, 0.068, 23.573], [6.057, 5.316, 23.575], [9.609, 8.736, 19.98], [7.803, 6.204, 17.765], [7.583, 2.396, 19.48], [2.552, 0.066, 23.576], [6.214, 8.93, 19.735], [7.806, 4.995, 21.76], [0.809, 7.717, 21.558], [6.054, 2.509, 23.526], [9.555, 3.88, 22.056], [5.962, 3.69, 19.86], [2.108, 5.66, 16.377], [0.638, 9.236, 14.023], [3.0, 7.637, 16.36], [5.937, 6.617, 14.626], [5.855, 9.575, 14.76], [9.901, 9.072, 15.619], [7.661, 3.661, 17.882], [9.869, 9.287, 12.577], [1.969, 7.306, 14.524], [6.058, 6.411, 19.532], [6.912, 10.419, 16.356], [6.817, 8.032, 10.44], [3.014, 0.965, 15.407], [7.081, 6.295, 12.912], [5.656, 7.228, 11.52], [1.419, 8.243, 17.775], [5.954, 9.254, 12.719], [8.782, 7.425, 16.119], [9.837, 2.033, 12.779], [0.692, 5.355, 14.832], [5.993, 5.364, 15.866], [4.568, 0.504, 14.607]]}, "structure_after_r2SCAN": {"cell_angstrom": [10.5, 10.5, 29.0], "elements": "O Si O O O Si Si Si Si O O Si O O Si O O Si O O O Si O O O O O Si Si Si O O O O O Si O Si O Si O O O Si Si O O O Si Si O O Si O Si O O O O O O Si O O Si O O O O O O Si Hf O O Hf O Hf O Hf O O Hf O Hf O O O O O Hf Hf Hf O O Hf O O O Hf O Hf O Hf O O O O Hf Hf Hf Hf O Hf O O O Hf O O O O O Hf O Hf O O O O Hf O O O O Hf O O O O O Hf O O Sc Sc Ti Sc O O O O O O O Sc O Ti O O Sc O Sc O O", "tags": "000101101000011110101101111000110100010111000001100111101000011001010111222211211122221111112221221122221111221112222112212122111112211121222211111111111111111111111", "positions_angstrom": [[9.705, 2.914, 5.499], [5.353, 4.503, 6.91], [2.316, 9.972, 6.023], [6.268, 3.231, 10.618], [0.91, 6.389, 7.839], [8.577, 5.915, 12.441], [6.225, 10.412, 11.622], [0.956, 6.766, 6.24], [2.585, 8.494, 10.779], [6.154, 0.969, 8.105], [7.594, 1.298, 5.937], [10.492, 2.656, 8.649], [0.578, 3.699, 7.554], [9.183, 8.773, 9.949], [4.912, 2.486, 11.122], [1.58, 7.417, 10.113], [2.238, 9.982, 10.306], [9.18, 1.547, 6.275], [5.524, 10.128, 10.199], [6.654, 5.392, 6.53], [1.16, 3.359, 11.755], [-0.132, 1.823, 14.197], [1.204, 1.643, 9.027], [9.284, 1.262, 15.294], [4.341, 6.604, 12.998], [5.506, 1.328, 12.104], [9.471, 6.453, 13.709], [7.882, 5.614, 7.536], [3.874, 9.891, 6.56], [2.011, 6.292, 9.025], [2.307, 8.374, 12.402], [5.828, 5.734, 10.526], [5.508, 2.968, 6.392], [2.105, 5.554, 12.459], [10.183, 0.298, 5.926], [0.75, 9.684, 6.489], [4.953, 0.424, 5.857], [8.209, 7.519, 9.788], [9.308, 1.839, 7.874], [2.378, 4.322, 11.382], [10.289, 0.35, 10.491], [3.788, 3.549, 11.682], [0.666, 5.363, 5.417], [6.073, 1.426, 6.539], [3.725, 6.947, 6.722], [9.153, 5.271, 6.691], [5.13, 4.514, 8.531], [2.237, 4.911, 9.863], [10.035, 3.187, 11.652], [10.303, 4.247, 6.232], [4.221, 5.457, 6.265], [9.816, 3.176, 10.037], [0.996, 0.11, 9.45], [7.828, 0.062, 11.482], [6.301, 4.495, 9.632], [3.804, 10.355, 8.124], [9.133, 4.376, 12.293], [2.442, 7.147, 5.786], [4.506, 8.368, 6.485], [0.769, 9.697, 8.122], [0.193, 8.203, 6.023], [2.743, 6.929, 13.074], [7.906, 0.511, 18.33], [7.91, 7.113, 8.186], [4.909, 0.551, 9.074], [4.085, 7.948, 10.671], [7.689, 4.542, 8.757], [4.223, 1.819, 9.813], [3.37, 6.848, 8.319], [1.094, 0.706, 14.173], [8.771, 6.421, 10.877], [9.261, 9.836, 11.205], [0.585, 6.186, 22.892], [0.577, 2.184, 21.324], [0.585, 4.709, 21.508], [4.083, 0.932, 22.905], [0.598, 3.548, 17.763], [2.146, 9.844, 17.962], [2.335, 5.035, 23.325], [0.638, 2.059, 19.152], [0.264, 0.46, 17.84], [6.992, 7.662, 14.91], [5.833, 3.595, 21.798], [5.835, -0.216, 23.331], [0.582, 0.929, 22.904], [7.581, 9.962, 21.51], [4.057, 8.681, 17.78], [4.03, 6.05, 17.549], [5.64, 0.909, 19.308], [9.558, 5.935, 19.109], [5.816, 4.822, 17.7], [3.98, 2.046, 19.109], [7.584, 6.185, 22.895], [4.08, 7.433, 21.317], [0.583, 9.964, 21.503], [2.444, 4.644, 17.868], [2.332, 2.226, 23.279], [7.578, 2.185, 21.319], [2.299, 8.654, 19.71], [8.866, -0.143, 16.65], [5.836, 7.475, 23.272], [7.582, 0.934, 22.903], [4.084, 9.96, 21.516], [2.333, 3.593, 21.803], [9.275, 3.026, 19.564], [3.86, 0.683, 17.398], [2.322, 3.333, 19.635], [2.233, 9.54, 15.887], [5.833, 8.847, 21.8], [9.332, 8.85, 21.789], [5.746, 9.995, 17.913], [9.187, 4.509, 17.756], [8.024, 8.462, 17.458], [4.084, 6.18, 22.9], [2.327, 7.478, 23.27], [9.326, 2.229, 23.281], [7.579, 7.435, 21.31], [0.568, 7.304, 19.272], [2.246, 6.053, 19.316], [9.334, 5.04, 23.322], [4.082, 4.709, 21.509], [9.757, 5.494, 16.154], [9.334, 7.48, 23.26], [4.113, 7.248, 19.21], [4.08, 2.181, 21.32], [2.332, 8.846, 21.795], [0.488, 3.259, 14.619], [4.528, 7.748, 15.168], [2.297, 0.863, 19.378], [4.066, 3.448, 17.609], [7.715, 7.344, 19.079], [9.334, -0.215, 23.32], [5.834, 5.034, 23.323], [9.402, 8.476, 19.719], [7.606, 5.932, 17.513], [7.364, 2.147, 19.234], [2.329, -0.217, 23.324], [5.982, 8.657, 19.523], [7.583, 4.712, 21.507], [0.586, 7.434, 21.306], [5.83, 2.226, 23.274], [9.331, 3.597, 21.804], [5.734, 3.423, 19.616], [1.974, 5.415, 16.128], [0.652, 9.159, 14.05], [2.833, 7.403, 16.191], [5.761, 6.425, 14.45], [5.654, 9.392, 14.611], [9.758, 8.913, 15.509], [7.448, 3.393, 17.628], [9.913, 9.258, 12.555], [1.801, 7.166, 14.389], [5.857, 6.152, 19.277], [6.697, 10.271, 16.157], [6.83, 8.045, 10.416], [2.902, 0.812, 15.324], [6.969, 6.153, 12.814], [5.601, 7.25, 11.429], [1.218, 7.981, 17.535], [5.891, 9.158, 12.61], [8.664, 7.218, 15.8], [9.733, 1.953, 12.68], [0.545, 5.222, 14.653], [5.781, 5.129, 15.645], [4.35, 0.294, 14.396]]}, "run_times": ["melt and quench of 2 cells with the learned potential PET-MAD, 64 runs (165 atoms): 2,443 to 5,454 s each on 4 vCPUs (AMD EPYC, Intel Xeon).", "r²SCAN relaxation, 128 runs (165 atoms): 82 to 1,142 s each on 16 vCPUs (AMD EPYC, Intel Xeon).", "HSE06 single point, 4 runs (165 atoms): 401 to 666 s each on 16 vCPUs (AMD EPYC)."]}